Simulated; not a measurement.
{"conductor": "IrAl (CsCl type)", "grain_boundary": "asymmetric 21.8° boundary (1 -5 3)/(1 -17 5) (Σ21)", "series": ["Asymmetric high-angle grain boundaries in IrAl (CsCl type)", "The asymmetric 21.8° boundary (1 -5 3)/(1 -17 5) (Σ21) in cubic conductors"], "method_of_the_energies": "Plane-wave PAW DFT in our DFT code, at 0 K, without vibrations or spin–orbit coupling. The periodic cell has 378 atoms, and two boundaries about 16 Å apart, which an inversion makes alike. r²SCAN relaxed its atoms (to 0.015 eV/Å, on a coarser mesh, and without the program's test for saddles) and its third vector. The energies are single points on a mesh of 16 k-points in the whole zone, in a single layer along the normal, with a Gaussian smearing of 0.15 eV extrapolated to none, and with the search for lower electronic states on. Those in PBEsol and RPBE are on r²SCAN's structures, scaled evenly to each method's own bulk volume. The plane waves fade out smoothly around 570 eV in r²SCAN, 450 eV in PBEsol and 450 eV in RPBE. The boundary's energy is the excess over the perfect crystal, on the same k-points in the plane, so that much of their error cancels.", "method_of_the_resistance": "Landauer transmission at zero bias between two semi-infinite perfect crystals, from plane-wave PAW DFT in our DFT code, in r²SCAN, PBEsol, LAK (the meta-GGA of Lebeda, Aschebrock and Kümmel) and PBEsol+SOC (with spin–orbit coupling), all on one structure. The junction's potential comes from a slab of 546 atoms, with about 15 Å or more of each crystal, k-points that span 38 Å or more, a Gaussian smearing of 0.1 eV and no search for lower electronic states. Each crystal's potential comes from a bulk run of its own. The plane waves fade out smoothly around 570 eV in r²SCAN, 330 eV in PBEsol, 570 eV in LAK and 330 eV in PBEsol+SOC. The conductance per area, G, is averaged over the electrons' energies at 300 K, with the atoms at rest, and is summed over 42 inequivalent k-points in r²SCAN, on a fixed mesh of 10×8. With G₁ and G₂ the perfect crystals' ballistic conductances, the specific resistance is 1/G − (1/G₁ + 1/G₂)/2, a formula that takes the arriving electrons' directions to be randomised. 1 fΩ m² is 10⁻¹⁵ Ω m². The junction is one boundary of the periodic cell, cut midway to the next on each side, and not relaxed again. The program's second, refined self-consistent run was left out.", "structure_found_by": "Learned potentials only proposed the structures. 4 independent searches, and one more from their best, made 9,275 trials on the learned NEP89 and PET-MAD-XS, many with annealing, that varied the grains' slide and the boundary's number of atoms, and exchanged unlike atoms, at the crystal's own composition. The learned PET-MAD ranked the best, and another learned potential annealed the lowest again. r²SCAN relaxed 18 candidates, and this is the lowest that ended soundly, as the relaxation's mesh ranked them. No larger repeat was tried, and the search kept the boundary to a layer about 10 Å thick.", "tests": "These tests began from our usual meshes, which have a single layer of k-points along the normal. We tested one randomly drawn high-angle boundary in each of nine conductors, in r²SCAN. Grains about 1.7 times as thick changed the energy by at most 3%. Outside MoSi2, they changed the resistance by 4% in Cu and by under 2% in the rest. In six, 18 Å of each crystal in place of 11, and a finer sum over k-points, each changed the resistance by under 1%. MoSi2's changed by 7% with a longer slab and by 2% with a finer sum. Searches twice as long, from other seeds, changed the energy by at most 1.9% for eight boundaries in elemental metals and eight in compounds, but two of their resistances by 5 and 9%. For one boundary each in CoAl, RhAl, IrAl, NiSi and NiSi2, 22 Å of each crystal in place of 15 changed the resistance by at most 0.4%, though a crystal's potential had strayed by up to 0.5 eV. On 15 ordered grain boundaries in 11 conductors, 25 Å of each crystal in the slab changed the resistance by at most 0.5%. As a second code, SIESTA with TBtrans repeated 21 of our smaller general boundaries and faults in PBEsol, on the same structures and by the same formula. Of those, 9 had guests, and all were drawn at random. Our DFT code's whole resistance differed from SIESTA's by a median 0.9%, and by at most 19%.", "lab_check": "We found no usable measurement of the resistance of a boundary or fault in such a compound. On elemental metals' clean boundaries this method missed its lab check, as in earlier studies, since real polycrystals resisted up to several times as much. These energies haven't been compared with measurements.", "geometry": {"chosen": "At random, from the boundaries with unlike planes on the two sides that fit a small periodic cell, are turned by over 15° and lie over 10° from a symmetric one, leaving out those near Σ3 to Σ11. It stands for a general boundary, but isn't a draw from a real film's.", "lower grain": {"plane": "(1 -5 3)", "along_x": "[-1 -2 -3]"}, "upper grain": {"plane": "(1 -17 5)", "along_x": "[-2 -1 -3]"}, "disorientation_deg": 21.8, "that_smallest_equivalent_rotation's_axis_from_the_boundary's_normal_deg": 47, "sigma": 21, "largest_strain_of_either_grain_in_the_plane_percent": 0.0, "r²SCAN_lattice_constants_A": [2.994, 2.994, 2.994]}, "doubts": ["Some of these results are doubtful; see the notes after them."], "energy_J_m2": {"r²SCAN": 1.64, "PBEsol": 1.6, "RPBE": 1.39}, "resistance": {"r²SCAN": {"specific_resistance_fOhm_m2": 6.2, "conductance_per_fOhm_m2": 0.1066, "perfect_crystal's_ballistic_conductance_per_fOhm_m2": {"lower grain": 0.311, "upper grain": 0.317}, "percent_of_channels_reflected": {"lower grain": 65.8, "upper grain": 66.4}, "percent_that_must_reflect_for_want_of_a_channel_at_the_same_wavevector_of_this_cell": {"lower grain": 6.0, "upper grain": 8.0}, "change_in_the_resistance_on_every_other_k_point_percent": 0.8}, "PBEsol": {"specific_resistance_fOhm_m2": 5.66, "conductance_per_fOhm_m2": 0.115, "perfect_crystal's_ballistic_conductance_per_fOhm_m2": {"lower grain": 0.326, "upper grain": 0.333}, "percent_of_channels_reflected": {"lower grain": 64.7, "upper grain": 65.4}, "percent_that_must_reflect_for_want_of_a_channel_at_the_same_wavevector_of_this_cell": {"lower grain": 6.0, "upper grain": 8.0}, "change_in_the_resistance_on_every_other_k_point_percent": 1.2}, "LAK": {"specific_resistance_fOhm_m2": 7.78, "conductance_per_fOhm_m2": 0.08852, "perfect_crystal's_ballistic_conductance_per_fOhm_m2": {"lower grain": 0.285, "upper grain": 0.283}, "percent_of_channels_reflected": {"lower grain": 69.0, "upper grain": 68.7}, "percent_that_must_reflect_for_want_of_a_channel_at_the_same_wavevector_of_this_cell": {"lower grain": 10.0, "upper grain": 9.0}, "change_in_the_resistance_on_every_other_k_point_percent": -0.2}, "PBEsol+SOC": {"specific_resistance_fOhm_m2": 6.63, "conductance_per_fOhm_m2": 0.1015, "perfect_crystal's_ballistic_conductance_per_fOhm_m2": {"lower grain": 0.307, "upper grain": 0.313}, "percent_of_channels_reflected": {"lower grain": 66.9, "upper grain": 67.6}, "percent_that_must_reflect_for_want_of_a_channel_at_the_same_wavevector_of_this_cell": {"lower grain": 7.0, "upper grain": 9.0}, "change_in_the_resistance_on_every_other_k_point_percent": 4.3}}, "its_range_across_methods_as_percent_of_their_mean": 32.3, "resistivity_that_one_such_boundary_across_a_line_every_10_nm_would_add_uOhm_cm": {"r²SCAN": 62.0, "PBEsol": 56.6, "LAK": 77.8, "PBEsol+SOC": 66.3}, "resistance_over_that_of_a_wall_that_scatters_every_electron_at_random": {"r²SCAN": 1.9, "PBEsol": 1.9, "LAK": 2.2, "PBEsol+SOC": 2.1}, "copper_by_the_same_methods": {"of": "the same boundary", "specific_resistance_fOhm_m2": {"r²SCAN": 0.137, "PBEsol": 0.137, "LAK": 0.141}, "this_one's_over_that": {"r²SCAN": 45, "PBEsol": 41, "LAK": 55}}, "another_form_of_this_boundary": {"about": "In r²SCAN, the highest form on which one of the searches ended, as the relaxation's mesh ranked them.", "energy_J_m2": 1.65, "specific_resistance_fOhm_m2": 6.08}, "the_boundary": {"about": "In r²SCAN, against the perfect crystal with as many atoms. An atom is disturbed if its dozen or so nearest neighbours lie, as a root mean square, over 0.26 Å from their places on either side, where one of the wrong element counts as missing.", "repeat's_area_A2": 159.1, "excess_volume_A3_per_A2": 0.53, "disturbed_atoms_per_nm2": 41.5, "thickness_of_their_layer_A": 8.4, "change_in_pairs_within_2.79_A_per_nm2": {"Al–Al": 5.0, "Al–Ir": -30.2, "Ir–Ir": 3.1}, "shortest_distances_A": {"Al–Al": {"here": 2.55, "in_the_bulk": 2.99}, "Al–Ir": {"here": 2.41, "in_the_bulk": 2.59}, "Ir–Ir": {"here": 2.57, "in_the_bulk": 2.99}}, "roomiest_hole's_distance_to_its_atoms_A": {"here": 2.43, "in_the_bulk": 1.67}}, "structure": {"repeat_in_the_plane_A": [[11.201, 0.0, 0.0], [5.6005, 14.1999, 0.0]], "lower_crystal": {"fills_the_heights_below_A": -0.127, "vectors_A": [[-5.6005, -4.7333, 0.0], [5.6005, -4.7333, 0.0], [-0.8001, 2.84, 0.506]], "atoms_A": [["Ir", 8.001, -0.947, 0.253], ["Al", 5.6, 0.0, 0.0]]}, "atoms_between_A": [["Al", 11.22, 4.719, -0.017], ["Al", 5.6, 0.0, 0.0], ["Al", 5.582, 9.481, 0.017], ["Ir", 13.604, 13.249, 0.238], ["Ir", 7.996, 8.529, 0.253], ["Ir", 2.41, 3.78, 0.274], ["Al", 10.412, 7.573, 0.476], ["Al", 15.997, 12.311, 0.517], ["Al", 4.799, 2.843, 0.538], ["Ir", 7.182, 11.372, 0.74], ["Ir", 12.811, 6.629, 0.759], ["Ir", 7.217, 1.881, 0.768], ["Al", 9.596, 10.43, 0.995], ["Al", 9.62, 0.929, 1.029], ["Al", 3.997, 5.681, 1.041], ["Ir", 12.018, 9.478, 1.236], ["Ir", 0.806, -0.004, 1.263], ["Ir", 6.406, 4.721, 1.273], ["Al", 8.804, 13.266, 1.52], ["Al", 8.823, 3.766, 1.526], ["Al", 14.406, 8.524, 1.534], ["Ir", 11.238, 12.312, 1.74], ["Ir", 5.582, 7.577, 1.755], ["Ir", 11.227, 2.825, 1.766], ["Al", 7.997, 6.622, 2.014], ["Al", 13.625, 11.361, 2.046], ["Al", 2.419, 1.881, 2.074], ["Ir", 10.426, 5.672, 2.228], ["Ir", 4.846, 0.941, 2.27], ["Ir", 4.787, 10.421, 2.274], ["Al", 7.174, 9.497, 2.549], ["Al", 12.85, 14.177, 2.556], ["Al", 12.83, 4.737, 2.566], ["Ir", 9.627, 8.522, 2.709], ["Ir", 15.233, 13.237, 2.796], ["Ir", 4.018, 3.785, 2.802], ["Al", 12.026, 7.608, 3.045], ["Al", 6.436, 2.813, 3.064], ["Al", 6.443, 12.298, 3.089], ["Ir", 8.816, 11.369, 3.189], ["Ir", 8.858, 1.857, 3.302], ["Ir", 3.217, 6.642, 3.303], ["Al", 11.236, 10.435, 3.516], ["Al", 5.587, 5.686, 3.588], ["Al", 11.269, 0.894, 3.593], ["Ir", 8.029, 4.706, 3.758], ["Ir", 2.448, 0.004, 3.77], ["Ir", 13.633, 9.474, 3.806], ["Al", 10.431, 13.219, 4.007], ["Al", 10.468, 3.768, 4.018], ["Al", 4.847, 8.541, 4.124], ["Ir", 7.172, 7.564, 4.189], ["Ir", 1.637, 2.856, 4.314], ["Ir", 12.883, 12.298, 4.322], ["Al", 9.651, 6.631, 4.427], ["Al", 4.043, 1.845, 4.581], ["Al", 15.268, 11.342, 4.707], ["Ir", 6.482, 0.894, 4.806], ["Ir", 12.054, 5.751, 4.807], ["Ir", 6.454, 10.459, 4.839], ["Al", 8.739, 9.506, 4.904], ["Al", 14.505, 14.121, 5.203], ["Al", 3.226, 4.797, 5.223], ["Ir", 5.625, 3.757, 5.262], ["Ir", 11.208, 8.6, 5.27], ["Ir", 5.768, 13.213, 5.363], ["Al", 8.059, 2.754, 5.587], ["Ir", 10.306, 11.345, 5.65], ["Al", 13.627, 7.602, 5.679], ["Ir", 10.539, 1.873, 5.815], ["Ir", 4.794, 6.622, 5.946], ["Al", 7.103, 5.661, 6.037], ["Al", 12.83, 10.4, 6.139], ["Ir", 9.669, 4.735, 6.169], ["Ir", 9.67, 14.084, 6.196], ["Al", 1.683, 0.9, 6.246], ["Ir", 4.118, 9.4, 6.381], ["Ir", 8.707, 7.531, 6.467], ["Al", 12.149, 4.054, 6.624], ["Al", 12.024, 13.17, 6.671], ["Al", 7.866, 12.109, 6.713], ["Ir", 3.318, 2.822, 6.772], ["Al", 6.56, 8.712, 6.959], ["Ir", 14.4, 12.165, 6.973], ["Al", 11.137, 6.894, 7.066], ["Al", 5.632, 1.815, 7.123], ["Al", 9.417, 9.736, 7.355], ["Ir", 8.085, 0.839, 7.429], ["Al", 16.04, 14.032, 7.541], ["Al", 4.876, 4.514, 7.677], ["Ir", 7.217, 3.675, 7.7], ["Al", 9.81, 2.929, 7.908], ["Al", 5.341, 10.954, 7.928], ["Ir", 11.761, 9.297, 8.085], ["Al", 8.593, 5.716, 8.167], ["Ir", 10.213, 12.051, 8.284], ["Ir", 2.884, 0.228, 8.481], ["Al", 4.631, 6.917, 8.494], ["Ir", 1.17, 2.576, 8.54], ["Al", 14.181, 9.22, 8.735], ["Ir", 10.975, 5.181, 8.798], ["Al", 12.64, 11.672, 8.932], ["Ir", 7.682, 10.38, 8.98], ["Ir", 9.437, 7.827, 9.081], ["Al", 5.424, -0.014, 9.249], ["Ir", 6.182, 12.881, 9.293], ["Al", 3.72, 2.493, 9.297], ["Al", 2.154, 4.925, 9.465], ["Ir", 10.064, 1.175, 9.588], ["Al", 11.866, 7.447, 9.712], ["Ir", 5.355, 8.847, 9.785], ["Ir", 6.889, 6.253, 9.791], ["Ir", 8.583, 3.756, 9.87], ["Al", 10.175, 10.107, 9.957], ["Ir", 14.967, 11.381, 9.957], ["Al", 8.553, 12.547, 10.107], ["Ir", 13.372, 13.895, 10.196], ["Ir", 6.152, 2.24, 10.197], ["Ir", 4.51, 4.766, 10.316], ["Al", 1.311, 0.866, 10.334], ["Al", 10.971, 3.356, 10.546], ["Ir", 2.996, 7.244, 10.592], ["Al", 7.721, 8.482, 10.746], ["Al", 9.374, 5.956, 10.755], ["Ir", 12.594, 9.761, 10.837], ["Al", 6.162, 11.006, 10.948], ["Ir", 10.979, 12.286, 11.071], ["Al", 15.77, 13.482, 11.147], ["Ir", 3.767, 0.62, 11.238], ["Ir", 2.188, 3.117, 11.378], ["Al", 8.502, 1.833, 11.381], ["Al", 6.871, 4.425, 11.484], ["Ir", 11.821, 5.638, 11.573], ["Al", 5.351, 6.962, 11.598], ["Al", 3.793, 9.459, 11.693], ["Ir", 10.211, 8.187, 11.796], ["Al", 13.386, 11.987, 11.887], ["Ir", 8.581, 10.695, 11.927], ["Al", 6.194, 0.34, 12.043], ["Ir", 6.998, 13.211, 12.141], ["Al", 4.626, 2.852, 12.165], ["Ir", 10.999, 1.529, 12.333], ["Al", 3.035, 5.352, 12.376], ["Ir", 9.409, 4.081, 12.543], ["Al", 12.624, 7.872, 12.588], ["Ir", 7.779, 6.625, 12.646], ["Ir", 6.192, 9.14, 12.768], ["Al", 11.013, 10.395, 12.796], ["Ir", 4.589, 11.643, 12.925], ["Al", 9.41, 12.924, 12.975], ["Ir", 14.192, 14.169, 13.125], ["Al", 2.21, 1.243, 13.164], ["Ir", 6.979, 2.519, 13.281], ["Al", 11.811, 3.765, 13.345], ["Ir", 5.382, 5.038, 13.425], ["Al", 10.213, 6.297, 13.521], ["Ir", 3.804, 7.561, 13.571], ["Al", 8.607, 8.817, 13.675], ["Ir", 13.414, 10.08, 13.72], ["Al", 7.004, 11.33, 13.856], ["Ir", 11.811, 12.61, 13.909], ["Al", 16.602, 13.848, 14.037], ["Ir", 4.614, 0.944, 14.078], ["Al", 9.401, 2.187, 14.219], ["Ir", 3.016, 3.463, 14.239], ["Al", 7.799, 4.73, 14.376], ["Ir", 12.623, 5.983, 14.416], ["Al", 6.197, 7.248, 14.527], ["Ir", 11.023, 8.507, 14.612], ["Al", 4.605, 9.757, 14.675], ["Ir", 9.41, 11.029, 14.774], ["Al", 14.205, 12.278, 14.846], ["Ir", 7.813, 13.55, 14.963], ["Al", 7.002, 0.618, 15.018], ["Ir", 11.817, 1.877, 15.139], ["Al", 5.401, 3.153, 15.186], ["Ir", 10.219, 4.408, 15.331], ["Al", 3.808, 5.677, 15.345], ["Ir", 8.611, 6.936, 15.481], ["Al", 13.417, 8.196, 15.504], ["Ir", 7.013, 9.454, 15.647], ["Al", 11.821, 10.718, 15.67], ["Ir", 5.414, 11.97, 15.806], ["Al", 10.219, 13.249, 15.843], ["Ir", 9.417, 0.299, 15.98], ["Al", 3.021, 1.573, 16.02], ["Ir", 7.814, 2.833, 16.149], ["Al", 12.624, 4.096, 16.196], ["Ir", 6.217, 5.362, 16.318], ["Al", 11.021, 6.617, 16.379], ["Ir", 4.62, 7.88, 16.466]], "upper_crystal": {"fills_the_heights_above_A": 16.508, "vectors_A": [[-11.201, 0.0, 0.0], [5.6005, -14.1999, 0.0], [-1.6001, 2.5244, 0.1687]], "atoms_A": [["Ir", 4.62, 7.88, 16.466], ["Al", 2.22, 8.195, 15.538]]}}, "notes_on_the_results": {"doubts": ["In r²SCAN, PBEsol, LAK and PBEsol+SOC: a crystal's potential in the slab strays from its bulk's by over 0.15 eV somewhere, so the slab may be too short."]}, "run_times": ["r²SCAN relaxation of the bulk, in our DFT code (2 atoms): 7 s on 16 vCPUs (AMD EPYC).", "search for the boundary's low forms, on the learned potentials NEP89, PET-MAD-XS and PET-MAD, 5 runs: 8,768 to 8,807 s each on 32 vCPUs (AMD EPYC).", "anneals by molecular dynamics, and relaxations with a learned potential, and not DFT, 3 runs (366 to 382 atoms): 660 to 1,078 s each on one shared H100.", "r²SCAN relaxation of a form of the boundary, in our DFT code, 18 runs (366 to 386 atoms): 16 to 33 s each on one H100.", "r²SCAN single points of the grains' perfect crystals, in our DFT code, 2 runs (2 atoms): 7 to 19 s each on one H100.", "r²SCAN single point of the bicrystal, in our DFT code, 2 runs (378 atoms): 113 to 121 s each on one H100.", "PBEsol relaxation of the bulk, in our DFT code (2 atoms): 7 s on one H200.", "PBEsol single point of the bicrystal, in our DFT code (378 atoms): 45 s on one H100.", "PBEsol single points of the grains' perfect crystals, in our DFT code (2 atoms): 21 s on one H100.", "RPBE relaxation of the bulk, in our DFT code (2 atoms): 13 s on one H200.", "RPBE single point of the bicrystal, in our DFT code (378 atoms): 50 s on one H100.", "RPBE single points of the grains' perfect crystals, in our DFT code (2 atoms): 12 s on one H100.", "r²SCAN transmission in our DFT code, 2 runs (546 atoms): 1,219 to 1,288 s each on one H100.", "PBEsol transmission in our DFT code (546 atoms): 398 s on one H100.", "LAK transmission in our DFT code (546 atoms): 1,284 s on one H100.", "transmission in our DFT code, with no result as it ran out of memory: 185 s on one H100.", "PBEsol+SOC transmission in our DFT code, in which at least one calculation stopped for want of memory: 1,519 s on 32 vCPUs (Intel Xeon).", "PBEsol+SOC transmission in our DFT code (546 atoms): 4,548 s on one H100."]}